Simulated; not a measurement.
{"formula": "In3GaSb4", "space_group": "P-43m", "property": "lattice thermal conductivity", "of": {"temperature_K": 300}, "method": {"name": "the phonons' Boltzmann equation with three-phonon, four-phonon and isotope scattering, and wave-like tunnelling between branches, on forces from r²SCAN+rVV10", "program": "The DFT code, phono3py 4.13 and FourPhonon 1.3, with our own scripts for the force constants", "known_error": "In our test of r²SCAN near 300 K on 44 crystals that are bonded in three dimensions, it lay typically 13% above single crystals' measured values and 50% above polycrystals', and one in ten was off by a factor of 2."}, "notes": ["The conductivity is the ordered model's. Scattering by disorder is left out, so the disordered alloy's may be several times lower, above all where it mixes unlike masses.", "The conductivity is a mean over directions, for the perfect lattice as it is at 0 K, whether or not that survives to this temperature.", "The force constants were fitted to the forces in 78 randomly displaced supercells, without the long-range forces of Born charges, for which the crystal's gap in r²SCAN+rVV10 is too narrow.", "The strongest bonds set the cubic forces' share, which says little of a loosely held atom.", "The carriers' medians are weighted by the heat that each mode carries, and that of the free path needn't be the product of the other two. These medians follow whichever modes still carry the heat, so more scattering can raise them.", "Branches are counted from the lowest at each wavevector.", "The phonons' mesh has 1,331 wavevectors, and a listed mode's share of the heat is that of all its equivalent wavevectors together. The modes nearest Γ also stand for the longer waves that the mesh misses, so their shares, and those of the lowest frequencies, depend on the mesh. The four-phonon rates are sampled at random, so the lifetime and share of a mode that is scattered mostly that way can be far off.", "Tunnelling between branches is in the conductivity, and is left out of the shares of the heat and of the medians. Tunnelling isn't calculated again for any figure in grains, with one isotope or without four-phonon scattering.", "The grains' walls are taken to scatter every phonon.", "Wavevectors q are in the reciprocal axes of the conventional cell.", "The values leave out spin–orbit coupling.", "The remaining notes are on the crystal's structure and ground state.", "With spin–orbit coupling a gap in r²SCAN+rVV10 is usually too narrow, so it needn't be nearer the real one than the gap without."], "caution": "The crystal's structure or ground state is in some doubt; see the notes after the results.", "structure": {"cell": {"a": 6.418}, "sites": [["In", "3c", 0, 0.5, 0.5], ["Ga", "1a", 0, 0, 0], ["Sb", "4e", 0.2409, 0.2409, 0.2409]], "relaxed_in": "r²SCAN+rVV10", "starting_structure": "an ordered model of a disordered alloy, made by putting other elements into a structure from the Materials Project or the Crystallography Open Database and relaxing it with the learned potential PET-OMat"}, "values": {"conductivity_W_per_m_K": 12, "isotopically_pure_conductivity_W_per_m_K": 12, "conductivity_in_100_nm_grains_W_per_m_K": 4.8, "lattice_thermal_diffusivity_mm2_per_s": 9.7, "isochoric_heat_capacity_MJ_per_m3_K": 1.21, "heat_carriers": {"median_free_path_nm": 190, "median_speed_km_per_s": 1.9, "median_lifetime_ps": 100, "percent_of_heat_capacity_that_carries_half_the_heat": 1.3}, "frequency_below_which_heat_is_carried_cm-1": {"50%": 32, "90%": 70}, "percent_of_heat_by_frequency_cm-1": {"0 to 20": 24, "20 to 40": 45, "40 to 60": 19, "60 to 80": 5, "80 to 100": 3, "100 to 120": 2, "over 120": 3}, "percent_of_heat_by_branch": {"1": 25, "2": 28, "3": 20, "4": 2, "5": 3, "6": 4, "7 to 24": 19}, "modes_that_carry_the_most_heat": [{"branch": 3, "at": "q = (1/11, 0, 0)", "equivalent_wavevectors": 6, "frequency_cm-1": 17, "speed_km_per_s": 3.5, "lifetime_ps": 420, "percent_of_heat": 5.8}, {"branch": 3, "at": "q = (1/11, 1/11, 0)", "equivalent_wavevectors": 12, "frequency_cm-1": 26, "speed_km_per_s": 3.7, "lifetime_ps": 220, "percent_of_heat": 5.8}, {"branch": 2, "at": "q = (1/11, 1/11, 0)", "equivalent_wavevectors": 12, "frequency_cm-1": 15, "speed_km_per_s": 2.2, "lifetime_ps": 400, "percent_of_heat": 3.9}, {"branch": 1, "at": "q = (1/11, 0, 0)", "equivalent_wavevectors": 6, "frequency_cm-1": 11, "speed_km_per_s": 2.2, "lifetime_ps": 550, "percent_of_heat": 3.0}, {"branch": 2, "at": "q = (1/11, 0, 0)", "equivalent_wavevectors": 6, "frequency_cm-1": 11, "speed_km_per_s": 2.2, "lifetime_ps": 550, "percent_of_heat": 3.0}, {"branch": 1, "at": "q = (1/11, 1/11, 0)", "equivalent_wavevectors": 12, "frequency_cm-1": 11, "speed_km_per_s": 1.6, "lifetime_ps": 580, "percent_of_heat": 2.8}, {"branch": 3, "at": "q = (2/11, 1/11, 0)", "equivalent_wavevectors": 24, "frequency_cm-1": 39, "speed_km_per_s": 3.3, "lifetime_ps": 80, "percent_of_heat": 2.7}, {"branch": 1, "at": "q = (2/11, 1/11, 0)", "equivalent_wavevectors": 24, "frequency_cm-1": 19, "speed_km_per_s": 2.0, "lifetime_ps": 220, "percent_of_heat": 2.6}], "heat_capacity_weighted_anharmonic_linewidth_percent_of_frequency": 0.83, "cubic_forces_at_classical_thermal_displacements_percent_of_harmonic": 18, "four_phonon_percent_of_heat_carrying_phonons_scattering": 20, "tunnelling_percent_of_conductivity": 1}, "ground_state": {"method": "r²SCAN+rVV10", "program": "dft", "energy_above_hull_meV_per_atom": 12, "magnetic_order": "none"}, "notes_on_the_results": {"notes": ["The conductivity would be 29% higher without four-phonon scattering, and 1% lower in the relaxation-time approximation.", "Our own correction for the longest sound waves, which phono3py's mesh samples poorly, gives 11% of the conductivity.", "A separate calculation of its harmonic spectrum, by frozen waves, found no imaginary mode at its own wavevectors.", "The remaining notes are on the crystal's structure and ground state.", "Another structure of this formula, one from Alexandria in space group I-42m, lies 7 meV per atom below the crystal.", "In r²SCAN+rVV10, a gap as narrow as this crystal's is often half the real one, or less."]}, "run_times": {"this_property": ["Drawing of randomly displaced supercells: 1 s on 4 vCPUs (Intel Xeon).", "r²SCAN+rVV10 single point, 82 runs: from 15 s (32 atoms, 18 k-points) to 45 s (40 atoms, 36 k-points) on 16 vCPUs, summing to 32 min.", "phono3py and FourPhonon, phonon Boltzmann transport with three-phonon scattering and randomly sampled four-phonon processes, after a fit of force constants to given forces (8 atoms, 1,331 three-phonon q-points): 60 s on 16 vCPUs (Intel Xeon).", "Together these used 8.8 vCPU-hours."]}}